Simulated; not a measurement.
{"formula": "Pb2ZrTiO6", "space_group": "P4mm", "property": "Bader charges", "method": {"name": "r²SCAN, with Bader's analysis of the density", "program": "our DFT code", "known_error": "In our tests on over 100 crystals, our DFT code's and VASP's mean charges of an element differed by 0.01 e in the median, and by about 0.3 e at most, in perchlorates, where our DFT code's match a calculation with all the electrons."}, "notes": ["Sites are numbered by element in the order of the structure's list, and are given only where an element's atoms differ by 0.05 e or more.", "A Bader charge is not an oxidation state: in a salt it's usually smaller, and in an alloy it also counts how the atoms share the space.", "Our own script averages the atoms' charges, and gives any maximum of the density on a bond between two like atoms of a non-metal or metalloid to those atoms.", "The values leave out spin–orbit coupling.", "The remaining notes are on the crystal's structure and ground state.", "The gap in r²SCAN is typically 20 to 30% too narrow, by our tests."], "structure": {"cell": {"a": 3.999, "c": 8.565}, "sites": [["Pb", "1a", 0, 0, 0], ["Pb", "1a", 0, 0, 0.4698], ["Zr", "1b", 0.5, 0.5, 0.711], ["Ti", "1b", 0.5, 0.5, 0.2056], ["O", "1b", 0.5, 0.5, 0.4109], ["O", "1b", 0.5, 0.5, 0.9393], ["O", "2c", 0.5, 0, 0.1733], ["O", "2c", 0.5, 0, 0.6519]], "relaxed_in": "r²SCAN", "starting_structure": "a calculated one from the Materials Project"}, "values": {"mean_charges_e": {"Pb": 1.41, "Zr": 2.62, "Ti": 2.31, "O": -1.29}, "charges_of_unlike_sites_e": {"Pb1": 1.37, "Pb2": 1.45, "O1": -1.18, "O2": -1.33, "O3": -1.28, "O4": -1.34}, "mean_basin_volumes_Å3": {"Pb": 20.4, "Zr": 10.3, "Ti": 7.1, "O": 13.1}}, "ground_state": {"method": "r²SCAN", "program": "our DFT code", "energy_above_hull_meV_per_atom": 37, "magnetic_order": "none"}, "notes_on_the_results": {"notes": ["The remaining notes are on the crystal's structure and ground state.", "Another structure of this formula, one from the Materials Project in space group P4mm too but with its atoms arranged differently, lies 16 meV per atom below the crystal."]}, "run_times": {"this_property": ["Our DFT code, r²SCAN single point with Bader charges (10 atoms, 294 k-points): 13 s on 4 vCPUs (AMD EPYC)."]}}